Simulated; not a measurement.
{"formula": "Mn2Pd3Au4", "space_group": "C2/m", "property": "plasma frequency and Fermi velocity", "method": {"name": "r²SCAN", "program": "Our DFT code and BoltzTraP2 26.3.1", "known_error": "In our tests on 28 metals, its plasma frequencies missed the measured ones by 13% in the median and were mostly too high, most of all in the magnets Fe and FeSn, at 1.7 and 2.6 times the measured."}, "notes": ["BoltzTraP2 interpolated the bands from 4730 irreducible k-points. The sums over the Fermi surface are at 300 K, without spin–orbit coupling. The plasma frequency is Drude's, unscreened. All electrons are taken to have one mean free path λ, which isn't calculated. Correlations that make electrons heavier are left out.", "These are the figures of the magnetic order that is given, and can change much with that order.", "The remaining notes are on the crystal's structure and ground state.", "r²SCAN can give a metal moments that are too large, or that the real one lacks, and can choose the wrong order."], "structure": {"cell": {"a": 8.999, "b": 4.005, "c": 8.471, "beta": 108.89}, "sites": [["Mn", "4i", 0.3301, 0, 0.7707], ["Pd", "2a", 0, 0, 0], ["Pd", "4i", 0.3315, 0, 0.4434], ["Au", "4i", 0.0027, 0, 0.333], ["Au", "4i", 0.334, 0, 0.1093]], "relaxed_in": "r²SCAN", "starting_structure": "a calculated one from the Alexandria database"}, "values": {"plasma_frequency_eV": 4.39, "rms_fermi_velocity_1e5_m_per_s": 6.36, "resistivity_times_mean_free_path_1e-16_ohm_m2": 17.1, "lowest_plasma_frequency_eV": 3.65, "highest_plasma_frequency_eV": 5.12, "resistivity_times_mean_free_path_along_best_axis_1e-16_ohm_m2": 13.1, "resistivity_times_mean_free_path_along_worst_axis_1e-16_ohm_m2": 24.3}, "ground_state": {"method": "r²SCAN", "program": "our DFT code", "energy_above_hull_meV_per_atom": 29, "magnetic_order": "antiferromagnetic"}, "repeats": [{"of": "a sum over the Fermi surface", "report": ["Fermi surface at 300 K, on the structure that our DFT code relaxed, by BoltzTraP2 on VASP's bands in r²SCAN without spin–orbit coupling.", "The plasma frequency is 5.08 eV at 3° from a, 4.23 along b and 3.59 at 3° from the normal to the ab plane, with a root mean square of 4.34. The root-mean-square velocity is 6.29 × 10⁵ m/s. On its own k-mesh and at 300 K, this sum has 0.29 states per eV and atom at the Fermi level.", "With one mean free path for all electrons, the resistivity times that path is 13.3 × 10⁻¹⁶ Ω m² at 3° from a, 17.4 along b and 24.7 at 3° from the normal to the ab plane, with a harmonic mean of 17.3.", "Each run chooses its own uniform k-mesh, which here has 6,048 points, so part of any difference from another run may be the mesh's.", "These figures aren't quite converged: between the two densest k-meshes that this tool runs, the lowest, the middle and the highest plasma frequency differ by 0.21, 0.12 and 0.08 eV, and their root mean square by 3%.", "A check of the slopes at some points suggests that the interpolation makes the plasma frequency about 3% too low."], "run_times": {"this_calculation": ["BoltzTraP2, band interpolation and Boltzmann transport, 4 runs (18 atoms, 14 bands): from 5 s (82 irreducible k-points) to 24 s (1,564 irreducible k-points) on 4 vCPUs (AMD EPYC), summing to 49 s."]}}], "notes_on_the_results": {"notes": ["The plasma frequency is 5.12 eV at 4° from a, 4.28 along b and 3.65 at 4° from the normal to the ab plane, with a root mean square of 4.39. On their own k-mesh, these sums have 0.29 states per eV and atom at the Fermi level.", "The resistivity times λ is 13.1 × 10⁻¹⁶ Ω m² at 4° from a, 17.2 along b and 24.3 at 4° from the normal to the ab plane, with a harmonic mean of 17.1."]}, "run_times": {"this_property": ["Our DFT code, r²SCAN single point with band energies, 28 runs (18 atoms, 400 k-points, spin-polarised): from 64 s (bands at 82 k-points) to 2.8 min (bands at 320 k-points) on 16 vCPUs (AMD EPYC), summing to 55 min.", "BoltzTraP2, band interpolation and Boltzmann transport, 4 runs (18 atoms, 14 bands): from 6 s (82 irreducible k-points) to 15 s (1,564 irreducible k-points) on 4 vCPUs (AMD EPYC), summing to 39 s.", "BoltzTraP2, band interpolation and Boltzmann transport (18 atoms, 14 bands, 4,730 irreducible k-points): 58 s on 32 vCPUs (AMD EPYC).", "Together these used 15 vCPU-hours."]}}